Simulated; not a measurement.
{"formula": "LiFePO4", "space_group": "Pnma", "property": "the electronic and static permittivities, Born charges and optical vibrations at Γ", "method": {"name": "the dielectric response, starting from the crystal as relaxed in r²SCAN+D3", "program": "our DFT code", "run_in": "PBEsol+U", "as_run": ["Perturbation theory here doesn't take r²SCAN+D3 with spin, so the crystal was relaxed again in PBEsol+U, with a U of 3.5 eV on Fe. Its cell is then the same size, and its gap on the k-mesh is 3.25 eV."], "in_general": "Perturbation theory gives the electronic permittivity and Born charges, without dispersion corrections. Where it can't take the ground state's functional, the crystal is relaxed in another. Harmonic vibrations give the ions' part. Against measurements, r²SCAN's electronic permittivity was typically 5% off (HSE06's 2%), at worst 31% high or 66% low, and the top frequency 3%. Across 120 crystals, r²SCAN's static permittivity was typically 4% off below 20, and 21% above. Our DFT code gives the electrons' response and force constants. A repeat uses VASP. Our own scripts take slopes where VASP gives only forces or Berry phases, impose symmetry and sum rules, find the modes, and apply Gonze and Lee's formulas.", "caveats": ["In our tests on other crystals, without a U, PBEsol's electronic permittivity was typically 10% above measurement, and more at narrow gaps."]}, "notes": ["Our DFT code calculated the response to a field and the vibrations at Γ by perturbation theory in PBEsol+U, for the relaxed crystal, in its magnetic order."], "caution": "Some of these results are doubtful; see the notes after them.", "structure": {"cell": {"a": 10.378, "b": 5.983, "c": 4.665}, "sites": [["Li", "4a", 0, 0, 0], ["Fe", "4c", 0.2165, 0.25, 0.4696], ["P", "4c", 0.4067, 0.25, 0.9188], ["O", "4c", 0.0432, 0.25, 0.7106], ["O", "4c", 0.4063, 0.25, 0.245], ["O", "8d", 0.1645, 0.5452, 0.2862]], "relaxed_in": "r²SCAN+D3", "starting_structure": "a measured one from the Crystallography Open Database"}, "values": {"electronic_permittivity": 3.23, "static_permittivity": 8.8, "refractive_index": 1.799, "birefringence": 0.024, "lowest_optical_vibration_at_Γ_in_cm⁻¹": 83, "highest_vibration_at_Γ_without_the_longitudinal_shift_in_cm⁻¹": 1101, "highest_vibration_at_Γ_with_the_longitudinal_shift_in_cm⁻¹": 1136}, "notes_on_the_results": {"notes": ["Perturbation theory here doesn't take r²SCAN+D3 with spin, so the crystal was relaxed again in PBEsol+U, with a U of 3.5 eV on Fe. Its cell is then the same size, and its gap on the k-mesh is 3.25 eV. In our tests on other crystals, without a U, PBEsol's electronic permittivity was typically 10% above measurement, and more at narrow gaps.", "Electronic permittivity ε∞, with the ions held: 3.24 along a, 3.28 along b and 3.19 along c, with a mean of 3.23. Well below the gap and above the vibrations, the mean gives a refractive index of 1.799, and the birefringence is 0.024.", "Born charges in e, as means over directions: Li +1.12 (principal values +0.84, +1.17 and +1.35), Fe +2.39 (principal values +2.06, +2.50 and +2.60), P +3.44, O1 −1.70 (principal values −2.46, −1.37 and −1.27), O2 −1.64 (principal values −2.41, −1.34 and −1.19), O3 −1.81 (principal values −2.58, −1.67 and −1.16).", "Static permittivity, with the ions free and the cell held: 9.34 along a, 8.75 along b and 8.30 along c, with a mean of 8.80. Of the 5.56 that the ions add to the mean, 1.28 comes from the vibration at 226 cm⁻¹ (kinetic energy 50% Li, 27% O and 16% Fe), 0.60 from that at 343 cm⁻¹ (50% Li and 40% O) and 0.51 from that at 185 cm⁻¹ (70% O and 22% Fe). The polar vibrations' mean frequency, weighted by what each adds and taken over inverse squares, is 263 cm⁻¹.", "Optical vibrations at Γ, without the longitudinal shift, run from 83 to 1101 cm⁻¹, and number 81. The lowest one's kinetic energy is 44% O, 24% P and 22% Fe, and the highest one's 56% O and 42% P. With the field that a long polar wave brings, the highest frequency in any direction is 1136 cm⁻¹."], "on_the_method": {"caveats": ["D3's coefficients change steeply with this crystal's size, which may have given it a false cell, energy, modulus or magnetic order."]}}, "run_times": {"this_calculation": ["Our DFT code, PBEsol+U single point, 2 runs (28 atoms, 36 k-points, spin-polarised): 62 to 67 s each on 4 vCPUs (Intel Xeon).", "Our DFT code, PBEsol+U single point (28 atoms, 140 k-points, spin-polarised): 28 s on 16 vCPUs (AMD EPYC).", "Our DFT code, PBEsol+U search for the lowest filling of the orbitals (28 atoms, 18 k-points, spin-polarised, light settings): 84 s on 4 vCPUs (Intel Xeon).", "Our DFT code, PBEsol+U relaxation (28 atoms, 36 k-points, spin-polarised, 6 steps): 62 s on 16 vCPUs (AMD EPYC).", "Our DFT code, PBEsol+U single point with band energies, 2 runs (28 atoms, 140 k-points, spin-polarised): 28 s (bands at 15 k-points) and 47 s (bands at 73 k-points) on 16 vCPUs (AMD EPYC).", "Our DFT code, PBEsol+U DFPT Γ-point phonons, permittivity and Born charges with their ground state (28 atoms, 36 k-points, spin-polarised): 26 min on 16 vCPUs (AMD EPYC).", "Together these used 7.8 vCPU-hours."]}}